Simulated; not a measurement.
{"formula": "RbNa2BiCl6", "space_group": "R3", "property": "effective masses", "method": {"name": "r²SCAN+rVV10 without spin–orbit coupling or phonons, as the bare bands' conductivity masses, averaged over each edge's carriers at 300 K", "program": "The DFT code and BoltzTraP2 26.3.1"}, "notes": ["A carrier's mass is the harmonic mean over directions.", "The distance to the next band is the least at one k-point, among the states within 0.1 eV of the edge.", "Spin–orbit coupling on its heavy atoms can change the masses markedly.", "Coordinates of k are in the reciprocal axes of the conventional cell.", "The remaining notes are on the crystal's structure and ground state.", "Without spin–orbit coupling, the gap in r²SCAN+rVV10 of a compound of Pb, Bi or Po can be far wider than the real one, as it is in PbTe and Bi₂Te₃.", "With spin–orbit coupling a gap in r²SCAN+rVV10 is usually too narrow, so it needn't be nearer the real one than the gap without."], "caution": "Some of these results are doubtful; see the notes after them.", "structure": {"cell": {"a": 7.188, "c": 19.165}, "sites": [["Rb", "3a", 0, 0, 0], ["Na", "3a", 0, 0, 0.2076], ["Na", "3a", 0, 0, 0.7266], ["Bi", "3a", 0, 0, 0.529], ["Cl", "9b", 0.0107, 0.3397, 0.7943], ["Cl", "9b", 0.1001, 0.7471, 0.2879]], "relaxed_in": "r²SCAN+rVV10", "starting_structure": "a calculated one from the Alexandria database"}, "values": {"electron_mass_mₑ": 1.4, "electron_masses_by_direction_mₑ": {"in the ab plane": 1.2, "along c": 2.0}, "electron_density_of_states_mass_mₑ": 1.3, "effective_density_of_conduction_states_at_300_K_per_cm3": 3.7e+19, "conduction_bottom_at": "zone-boundary point k = (0, 0, 1.5)", "distance_to_the_next_conduction_band_eV": 0.34, "hole_mass_mₑ": 9.2, "hole_masses_by_direction_mₑ": {"in the ab plane": 8.8, "along c": 10}, "hole_density_of_states_mass_mₑ": 14, "effective_density_of_valence_states_at_300_K_per_cm3": 1.3e+21, "valence_top_at": "near k = (0.34, −0.24, 0.06)", "distance_to_the_next_valence_band_eV": 0.49}, "ground_state": {"method": "r²SCAN+rVV10", "program": "dft", "energy_above_hull_meV_per_atom": 28, "magnetic_order": "none"}, "notes_on_the_results": {"on_the_method": {"known_error": "We have no test on bands as narrow as its holes', whose masses depend strongly on the functional, and whose real carriers often hop as small polarons."}}, "run_times": {"this_property": ["r²SCAN+rVV10 single point with band energies, 2 runs (10 atoms, 50 k-points): 9 s (bands at 1 k-point) and 21 s (bands at 40 k-points) on 4 vCPUs (Intel Xeon).", "r²SCAN+rVV10 single point with band energies, 4 runs (10 atoms, 50 k-points): from 5 s (bands at 42 k-points) to 19 s (bands at 320 k-points) on 16 vCPUs, summing to 56 s.", "BoltzTraP2, band interpolation and Boltzmann transport (10 atoms, 4 bands, 290 irreducible k-points): 4 s on 4 vCPUs (AMD EPYC).", "Together these used 17 vCPU-minutes."]}}